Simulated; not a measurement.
{"formula": "KAg2AsBr6", "space_group": "R3", "property": "band gap", "method": {"name": "HSE06, without phonons or spin–orbit coupling, but for the values that name the coupling", "program": "dft", "known_error": "In our tests on 80 compounds of Cu or Ag, HSE06 missed the measured gap by 0.35 eV on average, and was usually too narrow."}, "notes": ["HSE06's band edges were sought on its k-mesh, at points where the ground state's bands lie at or near their edges, and where its own levels pointed to a narrower gap. So a place that symmetry doesn't fix is usually taken from those bands, and is only rough.", "Coordinates of k are in the reciprocal axes of the conventional cell."], "caution": "The crystal's structure or ground state is in some doubt; see the notes after the results.", "structure": {"cell": {"a": 7.181, "c": 19.732}, "sites": [["K", "3a", 0, 0, 0], ["Ag", "3a", 0, 0, 0.1811], ["Ag", "3a", 0, 0, 0.7137], ["As", "3a", 0, 0, 0.5238], ["Br", "9b", 0.0149, 0.3518, 0.1116], ["Br", "9b", 0.0795, 0.7279, 0.2693]], "relaxed_in": "r²SCAN+rVV10", "starting_structure": "a calculated one from the Alexandria database"}, "values": {"band_gap_eV": 3.01, "gap_type": "indirect", "valence_top_at": "zone-boundary point k = (0, 0.5, 1)", "conduction_bottom_at": "Γ", "least_direct_gap_eV": 3.07, "least_direct_gap_at": "near k = (0, 0, 0.17)", "band_gap_with_spin_orbit_eV": 2.98}, "ground_state": {"method": "r²SCAN+rVV10", "program": "dft", "energy_above_hull_meV_per_atom": 56, "band_gap_eV": 2.18, "magnetic_order": "none"}, "notes_on_the_results": {"notes": ["The gap with spin–orbit coupling is HSE06's, less the 0.03 eV that the coupling takes from the gap in r²SCAN on this structure.", "The remaining notes are on the crystal's structure and ground state.", "The crystal's relaxation moved far from the starting structure."]}, "run_times": {"this_property": ["HSE06 single point with band energies (10 atoms, 50 k-points, bands at 3 k-points): 43 s on 16 vCPUs (Intel Xeon).", "r²SCAN single point, 2 runs (10 atoms): 10 s (50 k-points) and 24 s (162 k-points) on 4 vCPUs (Intel Xeon).", "r²SCAN single point with band energies, 3 runs (10 atoms, 50 k-points): from 10 s (bands at 10 k-points) to 31 s (bands at 41 k-points) on 4 vCPUs (Intel Xeon), summing to 55 s.", "r²SCAN+SOC single point with band energies (10 atoms, 50 k-points, with a search for the band edges over many further k-points): 14 s on 16 vCPUs (AMD EPYC).", "Together these used 21 vCPU-minutes.", "Of these, the runs added for a study of the band edges with spin–orbit coupling (methods run: r²SCAN, r²SCAN+SOC) used 9.7 vCPU-minutes.", "A calculation may also rest on runs that weren't added for it."]}}